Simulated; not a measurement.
{"formula": "TaRhGa", "space_group": "P-62m", "property": "relaxed structure and formation energy", "method": {"name": "r²SCAN", "program": "dft", "known_error": "On alloys and other crystals with few anions or none in our tests, it missed measured formation enthalpies by 0.05 eV per atom and volumes by 1.5% on average. Its competing phases and elements may have used any of our builds. Put on one zero, their energies agreed within 0.13 meV per atom in nine of ten, but about one magnetic run in fifty ended in another state."}, "notes": ["A learned potential took the relaxation's first steps, and DFT finished it. No distortion of lower symmetry was looked for, except any that an order of spins or orbitals brings, so the crystal may be unstable against one.", "The values with spin–orbit coupling rest on a further run, with no atom moved. All the others leave it out.", "The hull is built from a list of measured and predicted phases of these elements, in the same method. Most of those were relaxed by a learned potential and then loosely by DFT, which in a few left the potential's cell as it was.", "In our tests the cohesive energies of 22 transition metals missed by 0.4 eV per atom on average, and a compound carries its elements' errors in proportion.", "The states at the Fermi level are averaged over about 0.1 eV.", "A label such as Rh1 counts that element's sites, in the structure's order.", "The formation energy is relative to bcc Ta, fcc Rh and α-Ga.", "Our list of phases has no other structure of this formula, so none was compared."], "values": {"formation_energy_eV_per_atom": -0.573, "energy_above_hull_meV_per_atom": 27, "cohesive_energy_eV_per_atom": 5.99, "band_gap_eV": 0.0, "states_at_fermi_level_per_eV_per_atom": 0.49, "unenhanced_sommerfeld_coefficient_mJ_per_K2_per_mol_of_atoms": 1.16, "density_g_per_cm3": 12.87, "volume_Å3_per_atom": 15.2, "magnetic_order": "none", "formation_energy_with_spin_orbit_eV_per_atom": -0.574, "band_gap_with_spin_orbit_eV": 0.0, "states_at_fermi_level_with_spin_orbit_per_eV_per_atom": 0.49, "dimensions_of_bonding": 3, "is_polar": false, "nearest_neighbours_Å": {"Rh–Ga": 2.62, "Ta–Rh": 2.71}, "neighbours": {"Ta": "5 Rh (1 at 2.71 and 4 at 2.76 Å), 6 Ga (4 at 2.88 and 2 at 2.89 Å) and 2 Ta at 2.89 Å", "Rh1": "6 Ga at 2.62 Å, 3 Ta at 2.71 Å and 2 Rh at 2.89 Å", "Rh2": "3 Ga at 2.62 Å, 6 Ta at 2.76 Å and 2 Rh at 2.89 Å", "Ga": "4 Rh at 2.62 Å, 6 Ta (4 at 2.88 and 2 at 2.89 Å) and 2 Ga at 2.89 Å [anticuboctahedron]"}, "lowest_mixture_of_other_formulas": [{"formula": "Rh2TaGa", "space_group": "I4/mmm", "share_of_atoms": 0.533, "formation_energy_eV_per_atom": -0.717, "structure_is_from": "OQMD"}, {"formula": "Ta3Ga2", "space_group": "P4/mbm", "share_of_atoms": 0.333, "formation_energy_eV_per_atom": -0.364, "structure_is_from": "the Materials Project"}, {"formula": "RhGa", "space_group": "Pm-3m", "share_of_atoms": 0.133, "formation_energy_eV_per_atom": -0.727, "structure_is_from": "the Materials Project"}], "energy_above_that_mixture_meV_per_atom": 27}, "structure": {"cell": {"a": 7.398, "c": 2.886}, "sites": [["Ta", "3f", 0.3659, 0, 0], ["Rh", "1a", 0, 0, 0], ["Rh", "2d", "1/3", "2/3", 0.5], ["Ga", "3g", 0.7042, 0, 0.5]], "relaxed_in": "r²SCAN", "before_relaxation": {"source": "a calculated one, made by putting other elements into a structure from the Materials Project or the Crystallography Open Database and relaxing it with the learned potential PET-OMat", "space_group": "P-62m", "cell": {"a": 7.483, "c": 2.885}, "sites": [["Ta", "3f", 0.3633, 0, 0], ["Rh", "1a", 0, 0, 0], ["Rh", "2d", "1/3", "2/3", 0.5], ["Ga", "3g", 0.7019, 0, 0.5]]}}, "notes_on_the_results": {"notes": ["The relaxed crystal is itself among the listed phases, one from OQMD.", "No lower state came from starting with parallel or opposed spins."]}, "run_times": {"relaxation_and_ground_state": ["The learned potential PET-MAD, first guess at the structure, which DFT may not use (9 atoms): 12 s on 4 vCPUs (AMD EPYC).", "r²SCAN single point, 10 runs: from 7 s (9 atoms, 432 k-points, light settings) to 71 s (18 atoms, 216 k-points, spin-polarised, light settings) on 4 vCPUs, summing to 4.4 min.", "r²SCAN relaxation (9 atoms, 325 k-points, 5 steps): 16 s on 4 vCPUs (AMD EPYC).", "r²SCAN single point with band energies (9 atoms, 378 k-points, bands at 164 k-points): 42 s on 4 vCPUs (Intel Xeon 6975P-C).", "r²SCAN single point with density of states (9 atoms, 160 k-points, 1,280-point k-mesh for the density of states): 11 s on 4 vCPUs (AMD EPYC 9R45).", "r²SCAN+SOC single point with density of states (9 atoms, 160 k-points, 1,280-point k-mesh for the density of states): 72 s on 4 vCPUs (Intel Xeon 6975P-C).", "Together these used 28 vCPU-minutes."]}}